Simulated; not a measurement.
{"material": "PtGa₂ on InAlP₂(110)", "family": "semiconductors under one contact", "design": {"semiconductor": "InAlP2", "face": "(110)", "contact": "PtGa2"}, "name": "PtGa₂ on InAlP₂(110)", "semiconductor": "InAlP2", "semiconductor_face": "(110)", "contact": "PtGa2", "contact_structure": "fluorite type", "contact_space_group": "Fm-3m", "spin": "none, so any magnetic order is left out", "terminating_element": null, "segregated_element": null, "method": "Periodic cells of alternating semiconductor and contact, each with two interfaces and its own orientation of the contact, which takes the strain. The learned potential PET-MAD chose each cell's endings and arrangement. Our DFT code then relaxed all but the semiconductor's middle in r²SCAN (PAW, 480 eV). A barrier joins r²SCAN's Fermi level to the bulk's HSE06 band edges through the electrostatic potential in that middle, with spin–orbit coupling in the valence edge. It and the interface energy are means of the cell's two interfaces. The interface energy is against the bulk semiconductor and the strained contact, whose strain energy is the learned potential's, at the chemical potentials given, which are in the middle of any range that is left free, and against the pure element for any added atoms. That with no reservoir has each cell at the potentials that favour it least, of those that the two crystals allow with the difference between the two mixed elements held as given. A relaxation has settled once its forces are under 0.12 eV/Å and the next step promises under 0.03 eV, or once they are under 0.35 eV/Å and two steps have gained under 0.03 eV.", "check_against_measurements": {"summary": "The calculated electron barriers were compared with 84 published values, for cleanly laid metals and a few silicides on 16 semiconductors, and their difference between two semiconductors under one contact was 0.42 eV off (root mean square), or 0.38 eV without two partly finished cases. Diamond, SiC, GaN and ZnO were then set aside, as their barriers had been 0.6 to 1.2 eV off in separate checks of changing the contact, and on the other eleven it was 0.30 eV off, against 0.58 eV for predicting none, with barriers that were 0.16 eV too low on average, and nearly 0.4 eV on ZnS, ZnTe and CdTe. The difference between two contacts on one III–V crystal was worse than predicting none, and so was that between two nitrides or other such compounds on Si or Ge. On Ge, counting a later comparison, six of the seven contacts that were calculated under 0.35 eV measure 0.49 to 0.60. The ordered alloys, InAs, GaSb, AlSb, AlP, BP, BAs, BeTe, CdSe, the polar faces of CdS, compound contacts on any of these but Si and Ge, hole barriers, interface energies and the effect of changing the face are unchecked.", "properties": {"electron barrier": {"bar": "missed, with an error in a change of 0.42 eV, against a bar of 0.40 and 1.50 for predicting no change, once two partly finished cases are counted", "least_change_taken_as_resolved": "0.45 eV"}}, "failed": {"a barrier's change between two contacts on one III–V crystal": "an error in a change of 0.22 eV, against a bar of 0.40 and 0.17 for predicting no change", "a barrier's change between two nitrides or other such compounds on Si or Ge": "an error in a change of 0.36 eV, against a bar of 0.40 and 0.26 for predicting no change"}}, "notes": ["every interface is clean and at 0 K; the search lets the outer 3 to 4 Å of each crystal mix, which for a reactive metal can take up most or all of the contact, as that may be only 11 Å thick", "the search is short and can miss the lowest arrangement, and the barriers have no image lowering or band bending", "the k-mesh is shifted to leave out the zone's centre, so states at a band's very edge aren't sampled; a negative barrier means that the Fermi level lies in the band, and its size is rough", "VASP supplied the band edges' small steps from the k-mesh to the true extrema, and the spin–orbit shift", "the two mixed elements' chemical potentials differ as the energies of formation of InP and AlP do, or as nearly as the contact allows", "InAlP₂ is an ordered crystal, which stands for the alloy with equal parts"], "electron_barrier_eV": 1.16, "hole_barrier_eV": 1.07, "hse06_band_gap_eV": 2.23, "interface_energy_J_per_m2": 0.76, "interface_energy_with_no_reservoir_J_per_m2": 0.91, "values_are": "means over the cells", "cells_without_a_result": 0, "barrier_standard_error_eV": 0.08, "barrier_standard_error_is": "from the 0.14 eV by which such a contact's cells usually scatter", "chemical_potentials_against_the_elements_eV": {"In": -0.36, "Al": -1.1, "P": -0.36, "Pt": -0.95, "Ga": -0.47}, "cells": [{"contact_face": "(110)", "contact_strains_percent": [-4.1, -4.4], "area_angstrom2": 45.7, "formula": "Al12Ga24In14P26Pt12", "electron_barrier_eV": 1.23, "hole_barrier_eV": 1.0, "interface_energy_J_per_m2": 0.58, "k_mesh": [4, 4, 1], "largest_force_eV_per_angstrom": 0.045, "relaxation_settled": true, "thickest_mixed_layer_angstrom": 0.0, "contact_atoms": 36, "contact_atoms_over_3.6_angstrom_from_the_semiconductors": 24, "structure_from_the_learned_potential": {"lattice_angstrom": [[4.012, 5.692, 0.0], [-4.012, 5.692, 0.0], [1.981, 2.828, 39.8]], "species": ["Ga", "Ga", "Ga", "Ga", "Pt", "Pt", "Ga", "Ga", "Pt", "Pt", "Ga", "Ga", "In", "In", "P", "P", "P", "P", "Al", "Al", "In", "In", "P", "P", "Al", "P", "Al", "P", "In", "In", "P", "P", "Al", "P", "Al", "P", "In", "In", "P", "P", "Al", "P", "Al", "P", "In", "In", "P", "P", "Al", "P", "Al", "P", "P", "P", "In", "In", "Al", "Al", "P", "P", "P", "P", "In", "In", "Ga", "Ga", "Pt", "Pt", "Ga", "Ga", "Pt", "Pt", "Ga", "Ga", "Ga", "Ga", "Ga", "Ga", "Ga", "Ga", "Pt", "Pt", "Ga", "Ga", "Ga", "Ga", "Pt", "Pt"], "cartesian_positions_angstrom": [[-1.993, 6.543, -16.954], [2.018, 6.543, -16.954], [2.019, 3.597, -16.596], [-1.992, 3.597, -16.596], [0.013, 10.86, -16.228], [0.013, 5.168, -16.228], [0.014, 8.778, -14.768], [0.014, 3.086, -14.768], [-1.992, 7.288, -14.588], [2.02, 7.288, -14.588], [0.016, 11.601, -13.773], [0.016, 5.909, -13.774], [2.018, 8.452, -12.169], [-1.993, 8.452, -12.169], [0.013, 10.059, -11.965], [0.013, 4.367, -11.965], [2.013, 6.985, -10.07], [-1.999, 6.985, -10.07], [0.006, 11.382, -10.001], [0.006, 5.69, -10.001], [2.009, 8.528, -8.044], [-2.003, 8.528, -8.044], [0.004, 10.082, -8.012], [0.004, 4.39, -8.012], [-4.012, 5.692, -6.018], [-2.006, 6.986, -6.018], [0.0, 5.692, -6.018], [2.006, 6.986, -6.018], [2.006, 2.846, -4.012], [-2.006, 2.846, -4.012], [0.0, 10.09, -4.012], [0.0, 4.398, -4.012], [-4.012, 5.692, -2.006], [-2.006, 6.986, -2.006], [0.0, 5.692, -2.006], [2.006, 6.986, -2.006], [2.006, 2.846, 0.0], [-2.006, 2.846, 0.0], [0.0, 10.09, 0.0], [0.0, 4.398, 0.0], [-4.012, 5.692, 2.006], [-2.006, 6.986, 2.006], [0.0, 5.692, 2.006], [2.006, 6.986, 2.006], [2.006, 2.846, 4.012], [-2.006, 2.846, 4.012], [0.0, 10.09, 4.012], [0.0, 4.398, 4.012], [-4.012, 5.692, 6.018], [-2.006, 6.986, 6.018], [0.0, 5.692, 6.018], [2.006, 6.986, 6.018], [-0.005, 4.384, 8.006], [-0.004, 10.076, 8.006], [2.0, 8.523, 8.046], [-2.011, 8.524, 8.046], [-0.007, 5.68, 9.998], [-0.007, 11.372, 9.998], [1.999, 6.975, 10.069], [-2.012, 6.975, 10.068], [-0.013, 10.044, 11.956], [-0.013, 4.352, 11.956], [-2.019, 8.439, 12.171], [1.992, 8.439, 12.171], [-0.007, 11.576, 13.77], [-0.007, 5.884, 13.77], [1.996, 7.261, 14.586], [-2.016, 7.261, 14.585], [-0.009, 8.753, 14.762], [-0.009, 3.061, 14.762], [-0.01, 5.148, 16.223], [-0.01, 10.84, 16.223], [-2.016, 3.574, 16.586], [1.996, 3.574, 16.586], [1.996, 6.52, 16.954], [-2.015, 6.52, 16.954], [-0.008, 0.932, 18.772], [-0.008, 6.624, 18.772], [-0.008, 3.969, 18.672], [-0.008, 9.661, 18.672], [-2.014, 8.138, 18.882], [1.997, 8.138, 18.882], [1.994, 3.776, 21.024], [-2.018, 3.776, 21.023], [1.995, 6.813, 21.117], [-2.017, 6.812, 21.117], [-0.012, 10.983, 20.913], [-0.012, 5.291, 20.913]]}, "structure_relaxed_in_r2scan": {"lattice_angstrom": [[4.012, 5.692, 0.0], [-4.012, 5.692, 0.0], [1.984, 2.842, 39.895]], "species": ["Ga", "Ga", "Ga", "Ga", "Pt", "Pt", "Ga", "Ga", "Pt", "Pt", "Ga", "Ga", "In", "In", "P", "P", "P", "P", "Al", "Al", "In", "In", "P", "P", "Al", "P", "Al", "P", "In", "In", "P", "P", "Al", "P", "Al", "P", "In", "In", "P", "P", "Al", "P", "Al", "P", "In", "In", "P", "P", "Al", "P", "Al", "P", "P", "P", "In", "In", "Al", "Al", "P", "P", "P", "P", "In", "In", "Ga", "Ga", "Pt", "Pt", "Ga", "Ga", "Pt", "Pt", "Ga", "Ga", "Ga", "Ga", "Ga", "Ga", "Ga", "Ga", "Pt", "Pt", "Ga", "Ga", "Ga", "Ga", "Pt", "Pt"], "cartesian_positions_angstrom": [[-1.994, 6.542, -16.991], [2.018, 6.542, -16.991], [2.018, 3.578, -16.611], [-1.994, 3.578, -16.611], [0.012, 10.844, -16.219], [0.012, 5.152, -16.219], [0.012, 8.736, -14.809], [0.012, 3.044, -14.809], [-1.994, 7.275, -14.622], [2.017, 7.275, -14.622], [0.011, 11.578, -13.778], [0.011, 5.886, -13.778], [2.016, 8.432, -12.176], [-1.996, 8.432, -12.176], [0.01, 10.061, -11.955], [0.01, 4.369, -11.955], [2.012, 6.986, -10.054], [-2.0, 6.986, -10.054], [0.006, 11.384, -9.983], [0.006, 5.692, -9.983], [2.009, 8.531, -8.041], [-2.002, 8.531, -8.041], [0.003, 10.084, -8.001], [0.003, 4.392, -8.001], [-4.012, 5.692, -6.018], [-2.006, 6.986, -6.018], [0.0, 5.692, -6.018], [2.006, 6.986, -6.018], [2.006, 2.846, -4.012], [-2.006, 2.846, -4.012], [0.0, 10.09, -4.012], [0.0, 4.398, -4.012], [-4.012, 5.692, -2.006], [-2.006, 6.986, -2.006], [0.0, 5.692, -2.006], [2.006, 6.986, -2.006], [2.006, 2.846, 0.0], [-2.006, 2.846, 0.0], [0.0, 10.09, 0.0], [0.0, 4.398, 0.0], [-4.012, 5.692, 2.006], [-2.006, 6.986, 2.006], [0.0, 5.692, 2.006], [2.006, 6.986, 2.006], [2.006, 2.846, 4.012], [-2.006, 2.846, 4.012], [0.0, 10.09, 4.012], [0.0, 4.398, 4.012], [-4.012, 5.692, 6.018], [-2.006, 6.986, 6.018], [0.0, 5.692, 6.018], [2.006, 6.986, 6.018], [-0.004, 4.386, 7.996], [-0.004, 10.078, 7.996], [2.002, 8.529, 8.039], [-2.01, 8.529, 8.039], [-0.006, 5.688, 9.973], [-0.006, 11.38, 9.973], [2.0, 6.978, 10.044], [-2.012, 6.978, 10.044], [-0.009, 10.05, 11.939], [-0.009, 4.358, 11.939], [-2.015, 8.425, 12.161], [1.997, 8.425, 12.161], [-0.009, 11.567, 13.758], [-0.009, 5.875, 13.758], [1.996, 7.263, 14.601], [-2.015, 7.263, 14.601], [-0.01, 8.725, 14.786], [-0.01, 3.033, 14.786], [-0.01, 5.141, 16.197], [-0.01, 10.833, 16.197], [-2.016, 3.566, 16.582], [1.996, 3.566, 16.582], [1.995, 6.53, 16.968], [-2.016, 6.53, 16.968], [-0.011, 0.907, 18.813], [-0.011, 6.599, 18.813], [-0.011, 3.976, 18.739], [-0.011, 9.668, 18.739], [-2.017, 8.137, 18.885], [1.995, 8.137, 18.885], [1.996, 3.755, 21.047], [-2.016, 3.755, 21.047], [1.996, 6.822, 21.122], [-2.016, 6.822, 21.121], [-0.01, 10.984, 20.978], [-0.01, 5.292, 20.978]]}}, {"contact_face": "(100)", "contact_strains_percent": [1.4, -4.1], "area_angstrom2": 68.5, "formula": "Al18Ga33In22P39Pt20", "electron_barrier_eV": 1.18, "hole_barrier_eV": 1.05, "interface_energy_J_per_m2": 0.86, "rough_electron_barriers_at_the_semiconductors_upper_and_lower_faces_from_the_field_in_its_middle_eV": [1.11, 1.26], "k_mesh": [6, 2, 1], "largest_force_eV_per_angstrom": 0.08, "relaxation_settled": true, "thickest_mixed_layer_angstrom": 1.3, "contact_atoms": 53, "contact_atoms_over_3.6_angstrom_from_the_semiconductors": 31, "structure_from_the_learned_potential": {"lattice_angstrom": [[0.0, 5.692, 0.0], [-12.035, 0.0, 0.0], [-2.029, 2.394, 39.878]], "species": ["Pt", "Pt", "Pt", "Pt", "Ga", "Ga", "Ga", "Ga", "Ga", "Ga", "Ga", "Ga", "Pt", "Pt", "Pt", "Pt", "In", "In", "P", "P", "In", "In", "P", "Al", "P", "P", "P", "Al", "Al", "In", "In", "In", "P", "P", "P", "Al", "P", "Al", "P", "Al", "P", "In", "In", "In", "P", "P", "P", "Al", "P", "Al", "P", "Al", "P", "In", "In", "In", "P", "P", "P", "Al", "P", "Al", "P", "Al", "P", "In", "In", "In", "P", "P", "P", "Al", "P", "Al", "P", "Al", "P", "P", "P", "In", "P", "In", "In", "Al", "Al", "P", "P", "P", "Al", "Ga", "P", "P", "In", "In", "P", "In", "Pt", "Pt", "Pt", "Pt", "Ga", "Ga", "Ga", "Ga", "Ga", "Ga", "Ga", "Ga", "Pt", "Pt", "Pt", "Pt", "Ga", "Ga", "Ga", "Ga", "Ga", "Ga", "Ga", "Ga", "Pt", "Pt", "Pt", "Pt", "Ga", "Ga", "Ga", "Ga", "Ga", "Ga", "Ga", "Ga"], "cartesian_positions_angstrom": [[-11.783, 0.602, -17.001], [-2.943, 3.544, -16.846], [-8.711, 3.662, -16.874], [-5.728, 1.016, -16.721], [-1.336, 2.038, -15.569], [-7.287, 5.181, -15.377], [-1.275, 4.862, -15.459], [-4.282, 5.126, -15.346], [-10.221, 2.077, -15.508], [-10.303, 4.907, -15.36], [-7.283, 2.38, -15.187], [-4.326, 2.341, -14.952], [-11.858, 3.288, -13.955], [-2.63, 0.723, -13.881], [-8.872, 0.741, -13.788], [-5.825, 4.008, -13.628], [0.203, 0.549, -13.154], [-6.74, 1.886, -12.378], [-3.876, 4.864, -12.402], [-7.905, 4.713, -12.269], [-2.251, 2.88, -12.172], [-9.754, 2.876, -12.073], [-11.997, 4.168, -11.64], [-3.986, 5.7, -10.148], [-2.005, 1.34, -10.076], [-9.966, 1.279, -10.034], [-6.018, 1.254, -10.037], [-7.981, 5.608, -10.013], [-12.02, 5.753, -9.892], [-5.994, 2.856, -8.05], [-2.03, 2.85, -8.04], [-10.029, 2.829, -8.033], [-4.009, 4.433, -8.081], [-8.023, 4.359, -8.0], [-0.001, 4.383, -7.962], [-8.024, 0.0, -6.018], [-10.03, 1.294, -6.018], [-4.012, 0.0, -6.018], [-6.018, 1.294, -6.018], [-12.035, 0.0, -6.018], [-2.006, 1.294, -6.018], [-10.03, 2.846, -4.012], [-6.018, 2.846, -4.012], [-2.006, 2.846, -4.012], [-8.024, 4.398, -4.012], [-4.012, 4.398, -4.012], [-12.035, 4.398, -4.012], [-8.024, 0.0, -2.006], [-10.03, 1.294, -2.006], [-4.012, 0.0, -2.006], [-6.018, 1.294, -2.006], [-12.035, 0.0, -2.006], [-2.006, 1.294, -2.006], [-10.03, 2.846, 0.0], [-6.018, 2.846, 0.0], [-2.006, 2.846, 0.0], [-8.024, 4.398, 0.0], [-4.012, 4.398, 0.0], [-12.035, 4.398, 0.0], [-8.024, 0.0, 2.006], [-10.03, 1.294, 2.006], [-4.012, 0.0, 2.006], [-6.018, 1.294, 2.006], [-12.035, 0.0, 2.006], [-2.006, 1.294, 2.006], [-10.03, 2.846, 4.012], [-6.018, 2.846, 4.012], [-2.006, 2.846, 4.012], [-8.024, 4.398, 4.012], [-4.012, 4.398, 4.012], [-12.035, 4.398, 4.012], [-8.024, 0.0, 6.018], [-10.03, 1.294, 6.018], [-4.012, 0.0, 6.018], [-6.018, 1.294, 6.018], [-12.035, 0.0, 6.018], [-2.006, 1.294, 6.018], [-3.992, 4.379, 7.962], [-8.051, 4.355, 7.971], [-6.021, 2.871, 7.977], [-12.031, 4.427, 8.099], [-1.962, 2.838, 8.053], [-10.074, 2.803, 8.094], [-3.99, 5.757, 9.875], [-8.072, 5.63, 9.955], [-6.061, 1.335, 10.016], [-2.003, 1.337, 10.096], [-10.062, 1.223, 10.11], [-0.056, 5.624, 10.218], [-6.033, 3.151, 11.578], [-4.04, 4.319, 11.765], [-7.952, 4.401, 11.977], [-1.911, 2.649, 12.349], [-9.251, 2.155, 12.353], [-0.366, 4.709, 12.451], [-5.246, 0.598, 12.842], [-7.767, 0.252, 13.813], [-4.526, 3.004, 13.841], [-1.693, 0.421, 13.955], [-11.02, 3.431, 13.932], [-9.34, 1.844, 15.239], [-6.176, 4.504, 15.236], [-3.229, 4.567, 15.408], [-0.256, 1.871, 15.417], [-6.334, 1.746, 15.364], [-9.365, 4.691, 15.317], [-3.192, 1.684, 15.524], [-0.388, 4.726, 15.61], [-7.8, 3.301, 16.78], [-10.786, 0.438, 16.899], [-4.829, 0.272, 16.896], [-1.767, 3.179, 17.06], [-6.349, 4.624, 18.452], [-3.31, 1.694, 18.471], [-0.196, 4.645, 18.489], [-9.255, 1.866, 18.345], [-3.358, 4.576, 18.477], [-0.259, 1.753, 18.543], [-9.267, 4.686, 18.403], [-6.324, 1.795, 18.296], [-7.805, 0.481, 19.928], [-4.881, 3.108, 19.943], [-1.806, 0.25, 20.012], [-10.706, 3.214, 19.965], [-6.38, 1.832, 21.585], [-3.358, 4.515, 21.486], [-0.182, 1.695, 21.391], [-9.242, 4.689, 21.46], [-3.411, 1.64, 21.457], [-0.237, 4.558, 21.519], [-9.225, 1.873, 21.572], [-6.356, 4.63, 21.375]]}, "structure_relaxed_in_r2scan": {"lattice_angstrom": [[0.0, 5.692, 0.0], [-12.035, 0.0, 0.0], [-1.985, 2.377, 39.845]], "species": ["Pt", "Pt", "Pt", "Pt", "Ga", "Ga", "Ga", "Ga", "Ga", "Ga", "Ga", "Ga", "Pt", "Pt", "Pt", "Pt", "In", "In", "P", "P", "In", "In", "P", "Al", "P", "P", "P", "Al", "Al", "In", "In", "In", "P", "P", "P", "Al", "P", "Al", "P", "Al", "P", "In", "In", "In", "P", "P", "P", "Al", "P", "Al", "P", "Al", "P", "In", "In", "In", "P", "P", "P", "Al", "P", "Al", "P", "Al", "P", "In", "In", "In", "P", "P", "P", "Al", "P", "Al", "P", "Al", "P", "P", "P", "In", "P", "In", "In", "Al", "Al", "P", "P", "P", "Al", "Ga", "P", "P", "In", "In", "P", "In", "Pt", "Pt", "Pt", "Pt", "Ga", "Ga", "Ga", "Ga", "Ga", "Ga", "Ga", "Ga", "Pt", "Pt", "Pt", "Pt", "Ga", "Ga", "Ga", "Ga", "Ga", "Ga", "Ga", "Ga", "Pt", "Pt", "Pt", "Pt", "Ga", "Ga", "Ga", "Ga", "Ga", "Ga", "Ga", "Ga"], "cartesian_positions_angstrom": [[-11.814, 0.618, -16.998], [-2.962, 3.573, -16.842], [-8.674, 3.637, -16.872], [-5.78, 0.969, -16.676], [-1.353, 2.063, -15.555], [-7.322, 5.134, -15.322], [-1.26, 4.868, -15.471], [-4.295, 5.116, -15.312], [-10.236, 2.098, -15.507], [-10.323, 4.912, -15.41], [-7.282, 2.365, -15.142], [-4.352, 2.34, -14.967], [-11.886, 3.315, -13.955], [-2.627, 0.71, -13.896], [-8.916, 0.736, -13.818], [-5.815, 4.001, -13.594], [0.236, 0.543, -13.14], [-6.725, 1.797, -12.409], [-3.852, 4.822, -12.394], [-7.905, 4.682, -12.263], [-2.208, 2.852, -12.171], [-9.74, 2.846, -12.084], [-11.975, 4.133, -11.606], [-3.987, 5.682, -10.149], [-2.008, 1.334, -10.068], [-9.97, 1.275, -10.02], [-6.018, 1.243, -10.041], [-7.983, 5.598, -10.024], [-12.019, 5.753, -9.892], [-5.996, 2.856, -8.053], [-2.027, 2.85, -8.038], [-10.028, 2.832, -8.029], [-4.008, 4.427, -8.078], [-8.024, 4.361, -8.003], [-0.002, 4.384, -7.964], [-8.024, 0.0, -6.018], [-10.03, 1.294, -6.018], [-4.012, 0.0, -6.018], [-6.018, 1.294, -6.018], [-12.035, 0.0, -6.018], [-2.006, 1.294, -6.018], [-10.03, 2.846, -4.012], [-6.018, 2.846, -4.012], [-2.006, 2.846, -4.012], [-8.024, 4.398, -4.012], [-4.012, 4.398, -4.012], [-12.035, 4.398, -4.012], [-8.024, 0.0, -2.006], [-10.03, 1.294, -2.006], [-4.012, 0.0, -2.006], [-6.018, 1.294, -2.006], [-12.035, 0.0, -2.006], [-2.006, 1.294, -2.006], [-10.03, 2.846, 0.0], [-6.018, 2.846, 0.0], [-2.006, 2.846, 0.0], [-8.024, 4.398, 0.0], [-4.012, 4.398, 0.0], [-12.035, 4.398, 0.0], [-8.024, 0.0, 2.006], [-10.03, 1.294, 2.006], [-4.012, 0.0, 2.006], [-6.018, 1.294, 2.006], [-12.035, 0.0, 2.006], [-2.006, 1.294, 2.006], [-10.03, 2.846, 4.012], [-6.018, 2.846, 4.012], [-2.006, 2.846, 4.012], [-8.024, 4.398, 4.012], [-4.012, 4.398, 4.012], [-12.035, 4.398, 4.012], [-8.024, 0.0, 6.018], [-10.03, 1.294, 6.018], [-4.012, 0.0, 6.018], [-6.018, 1.294, 6.018], [-12.035, 0.0, 6.018], [-2.006, 1.294, 6.018], [-3.99, 4.382, 7.962], [-8.044, 4.363, 7.98], [-6.018, 2.879, 7.971], [-12.022, 4.429, 8.1], [-1.956, 2.843, 8.048], [-10.062, 2.805, 8.098], [-3.976, 5.769, 9.863], [-8.051, 5.621, 9.974], [-6.047, 1.345, 10.006], [-1.992, 1.351, 10.093], [-10.043, 1.219, 10.117], [-0.051, 5.627, 10.216], [-6.02, 3.144, 11.579], [-4.054, 4.347, 11.755], [-7.945, 4.378, 11.991], [-1.974, 2.635, 12.364], [-9.299, 2.168, 12.364], [-0.405, 4.702, 12.448], [-5.226, 0.609, 12.894], [-7.769, 0.277, 13.824], [-4.494, 3.023, 13.856], [-1.72, 0.407, 13.981], [-11.087, 3.41, 13.925], [-9.353, 1.832, 15.204], [-6.163, 4.504, 15.255], [-3.25, 4.576, 15.479], [-0.274, 1.857, 15.46], [-6.338, 1.774, 15.351], [-9.39, 4.672, 15.281], [-3.205, 1.695, 15.532], [-0.416, 4.718, 15.616], [-7.839, 3.308, 16.738], [-10.766, 0.431, 16.879], [-4.857, 0.303, 16.904], [-1.775, 3.181, 17.106], [-6.343, 4.589, 18.411], [-3.329, 1.698, 18.473], [-0.167, 4.641, 18.467], [-9.255, 1.873, 18.352], [-3.398, 4.579, 18.472], [-0.237, 1.748, 18.551], [-9.28, 4.657, 18.392], [-6.35, 1.831, 18.282], [-7.777, 0.45, 19.863], [-4.898, 3.103, 19.981], [-1.796, 0.239, 19.979], [-10.716, 3.227, 19.994], [-6.4, 1.793, 21.583], [-3.335, 4.523, 21.495], [-0.154, 1.67, 21.424], [-9.184, 4.653, 21.437], [-3.389, 1.651, 21.442], [-0.248, 4.582, 21.521], [-9.212, 1.828, 21.519], [-6.385, 4.618, 21.389]]}}, {"contact_face": "(110)", "contact_strains_percent": [-4.1, -4.4], "area_angstrom2": 68.5, "formula": "Al18Ga36In21P39Pt18", "electron_barrier_eV": 1.07, "hole_barrier_eV": 1.16, "interface_energy_J_per_m2": 0.85, "k_mesh": [4, 4, 1], "largest_force_eV_per_angstrom": 0.105, "relaxation_settled": true, "thickest_mixed_layer_angstrom": 0.0, "contact_atoms": 54, "contact_atoms_over_3.6_angstrom_from_the_semiconductors": 36, "structure_from_the_learned_potential": {"lattice_angstrom": [[4.012, 5.692, 0.0], [-8.024, 5.692, 0.0], [-3.659, 1.074, 39.641]], "species": ["Ga", "Pt", "Ga", "Ga", "Ga", "Ga", "Ga", "Pt", "Pt", "Ga", "Pt", "Ga", "Pt", "Ga", "Ga", "Ga", "Pt", "Ga", "In", "P", "P", "In", "P", "In", "P", "P", "Al", "Al", "Al", "P", "In", "In", "In", "P", "P", "P", "Al", "P", "Al", "P", "Al", "P", "In", "In", "In", "P", "P", "P", "Al", "P", "Al", "P", "Al", "P", "In", "In", "In", "P", "P", "P", "Al", "P", "Al", "P", "Al", "P", "In", "In", "In", "P", "P", "P", "Al", "P", "Al", "P", "Al", "P", "P", "P", "P", "In", "In", "In", "P", "Al", "Al", "Al", "P", "P", "In", "P", "In", "P", "P", "In", "Ga", "Pt", "Ga", "Ga", "Ga", "Pt", "Ga", "Pt", "Ga", "Pt", "Pt", "Ga", "Ga", "Ga", "Ga", "Ga", "Pt", "Ga", "Ga", "Ga", "Ga", "Ga", "Ga", "Ga", "Pt", "Pt", "Pt", "Ga", "Ga", "Ga", "Ga", "Ga", "Ga", "Pt", "Pt", "Pt"], "cartesian_positions_angstrom": [[-4.955, 7.841, -16.733], [-1.615, 2.374, -16.752], [-3.67, 3.796, -16.591], [0.595, 1.176, -16.612], [1.449, 5.754, -16.647], [-1.001, 4.798, -16.485], [-2.276, 8.769, -16.363], [-4.321, 10.249, -16.596], [-3.169, 6.212, -16.075], [-0.276, 2.778, -14.58], [-6.029, 7.349, -14.488], [1.174, 7.611, -14.522], [-4.804, 3.717, -14.358], [2.467, 4.132, -14.486], [-1.566, 6.949, -14.247], [-2.978, 10.773, -14.332], [0.279, 5.27, -14.313], [-4.008, 6.232, -13.588], [-2.158, 8.525, -12.04], [-4.084, 10.161, -12.117], [-3.962, 4.392, -12.016], [-1.869, 2.886, -12.106], [0.119, 4.485, -12.051], [-6.032, 8.394, -11.991], [2.026, 7.035, -10.074], [-2.008, 6.978, -10.034], [-4.035, 11.392, -10.076], [0.035, 5.734, -10.059], [-4.011, 5.663, -9.994], [-6.01, 6.931, -9.962], [-2.016, 8.538, -8.027], [-1.978, 2.849, -8.032], [-6.021, 8.554, -8.007], [-4.017, 10.098, -8.051], [0.012, 4.428, -8.045], [-4.002, 4.371, -8.002], [-4.012, 5.692, -6.018], [-2.006, 6.986, -6.018], [-8.024, 5.692, -6.018], [-6.018, 6.986, -6.018], [0.0, 5.692, -6.018], [2.006, 6.986, -6.018], [-2.006, 8.538, -4.012], [2.006, 2.846, -4.012], [-2.006, 2.846, -4.012], [-4.012, 4.398, -4.012], [-4.012, 10.09, -4.012], [0.0, 4.398, -4.012], [-4.012, 5.692, -2.006], [-2.006, 6.986, -2.006], [-8.024, 5.692, -2.006], [-6.018, 6.986, -2.006], [0.0, 5.692, -2.006], [2.006, 6.986, -2.006], [-2.006, 8.538, 0.0], [2.006, 2.846, 0.0], [-2.006, 2.846, 0.0], [-4.012, 4.398, 0.0], [-4.012, 10.09, 0.0], [0.0, 4.398, 0.0], [-4.012, 5.692, 2.006], [-2.006, 6.986, 2.006], [-8.024, 5.692, 2.006], [-6.018, 6.986, 2.006], [0.0, 5.692, 2.006], [2.006, 6.986, 2.006], [-2.006, 8.538, 4.012], [2.006, 2.846, 4.012], [-2.006, 2.846, 4.012], [-4.012, 4.398, 4.012], [-4.012, 10.09, 4.012], [0.0, 4.398, 4.012], [-4.012, 5.692, 6.018], [-2.006, 6.986, 6.018], [-8.024, 5.692, 6.018], [-6.018, 6.986, 6.018], [0.0, 5.692, 6.018], [2.006, 6.986, 6.018], [-4.013, 4.367, 7.996], [0.007, 4.42, 8.034], [-4.025, 10.098, 8.053], [-6.027, 8.545, 8.019], [-1.985, 2.847, 8.03], [-2.026, 8.537, 8.023], [-6.028, 6.938, 9.991], [-4.037, 5.663, 9.983], [0.032, 5.722, 10.045], [-4.046, 11.381, 10.086], [-2.021, 6.953, 10.012], [2.018, 7.03, 10.069], [-6.032, 8.362, 12.06], [0.133, 4.472, 12.03], [-1.875, 2.911, 12.069], [-3.987, 4.4, 11.996], [-4.085, 10.156, 12.138], [-2.19, 8.487, 12.008], [-4.07, 6.21, 13.626], [0.336, 5.367, 14.242], [-2.939, 10.84, 14.328], [-1.625, 6.9, 14.217], [2.508, 4.21, 14.522], [-4.838, 3.668, 14.266], [1.208, 7.704, 14.476], [-6.021, 7.419, 14.602], [-0.224, 2.894, 14.599], [-3.3, 6.332, 16.113], [-4.223, 10.351, 16.604], [-2.317, 8.709, 16.24], [-1.109, 5.052, 16.363], [1.502, 5.899, 16.532], [0.579, 1.314, 16.763], [-3.757, 3.87, 16.517], [-1.61, 2.571, 16.704], [-5.029, 7.988, 16.878], [-3.204, 10.789, 18.915], [-0.355, 2.978, 18.851], [-2.066, 6.789, 18.533], [2.255, 4.233, 18.659], [0.879, 7.845, 18.686], [-4.444, 5.783, 18.43], [0.043, 5.456, 18.621], [-1.299, 9.152, 18.528], [-6.192, 7.436, 19.162], [1.308, 5.932, 20.84], [-4.01, 3.949, 20.741], [-5.463, 7.84, 21.519], [-1.318, 5.138, 20.827], [-2.537, 8.738, 20.728], [0.135, 1.132, 21.089], [-3.54, 6.432, 20.752], [-4.674, 10.112, 20.947], [-1.87, 2.64, 20.822]]}, "structure_relaxed_in_r2scan": {"lattice_angstrom": [[4.012, 5.692, 0.0], [-8.024, 5.692, 0.0], [-3.642, 0.976, 39.718]], "species": ["Ga", "Pt", "Ga", "Ga", "Ga", "Ga", "Ga", "Pt", "Pt", "Ga", "Pt", "Ga", "Pt", "Ga", "Ga", "Ga", "Pt", "Ga", "In", "P", "P", "In", "P", "In", "P", "P", "Al", "Al", "Al", "P", "In", "In", "In", "P", "P", "P", "Al", "P", "Al", "P", "Al", "P", "In", "In", "In", "P", "P", "P", "Al", "P", "Al", "P", "Al", "P", "In", "In", "In", "P", "P", "P", "Al", "P", "Al", "P", "Al", "P", "In", "In", "In", "P", "P", "P", "Al", "P", "Al", "P", "Al", "P", "P", "P", "P", "In", "In", "In", "P", "Al", "Al", "Al", "P", "P", "In", "P", "In", "P", "P", "In", "Ga", "Pt", "Ga", "Ga", "Ga", "Pt", "Ga", "Pt", "Ga", "Pt", "Pt", "Ga", "Ga", "Ga", "Ga", "Ga", "Pt", "Ga", "Ga", "Ga", "Ga", "Ga", "Ga", "Ga", "Pt", "Pt", "Pt", "Ga", "Ga", "Ga", "Ga", "Ga", "Ga", "Pt", "Pt", "Pt"], "cartesian_positions_angstrom": [[-4.984, 7.764, -16.745], [-1.67, 2.468, -16.821], [-3.683, 3.965, -16.504], [0.523, 1.15, -16.653], [1.531, 5.802, -16.622], [-0.917, 4.875, -16.59], [-2.19, 8.796, -16.381], [-4.291, 10.17, -16.594], [-2.992, 6.339, -16.172], [-0.318, 2.797, -14.634], [-6.111, 7.264, -14.524], [1.134, 7.63, -14.546], [-4.86, 3.735, -14.297], [2.37, 4.036, -14.605], [-1.582, 6.987, -14.187], [-3.1, 10.709, -14.297], [0.238, 5.263, -14.323], [-4.011, 6.153, -13.735], [-2.097, 8.517, -11.959], [-4.06, 10.105, -12.063], [-3.929, 4.418, -12.005], [-1.898, 2.84, -12.107], [0.105, 4.427, -12.065], [-6.004, 8.352, -12.04], [2.022, 6.998, -10.07], [-1.992, 6.958, -9.985], [-4.02, 11.379, -10.051], [0.029, 5.694, -10.059], [-4.01, 5.676, -9.983], [-6.008, 6.937, -9.971], [-2.003, 8.547, -8.01], [-1.98, 2.833, -8.043], [-6.018, 8.55, -8.014], [-4.011, 10.092, -8.032], [0.008, 4.409, -8.035], [-3.991, 4.374, -8.0], [-4.012, 5.692, -6.018], [-2.006, 6.986, -6.018], [-8.024, 5.692, -6.018], [-6.018, 6.986, -6.018], [0.0, 5.692, -6.018], [2.006, 6.986, -6.018], [-2.006, 8.538, -4.012], [2.006, 2.846, -4.012], [-2.006, 2.846, -4.012], [-4.012, 4.398, -4.012], [-4.012, 10.09, -4.012], [0.0, 4.398, -4.012], [-4.012, 5.692, -2.006], [-2.006, 6.986, -2.006], [-8.024, 5.692, -2.006], [-6.018, 6.986, -2.006], [0.0, 5.692, -2.006], [2.006, 6.986, -2.006], [-2.006, 8.538, 0.0], [2.006, 2.846, 0.0], [-2.006, 2.846, 0.0], [-4.012, 4.398, 0.0], [-4.012, 10.09, 0.0], [0.0, 4.398, 0.0], [-4.012, 5.692, 2.006], [-2.006, 6.986, 2.006], [-8.024, 5.692, 2.006], [-6.018, 6.986, 2.006], [0.0, 5.692, 2.006], [2.006, 6.986, 2.006], [-2.006, 8.538, 4.012], [2.006, 2.846, 4.012], [-2.006, 2.846, 4.012], [-4.012, 4.398, 4.012], [-4.012, 10.09, 4.012], [0.0, 4.398, 4.012], [-4.012, 5.692, 6.018], [-2.006, 6.986, 6.018], [-8.024, 5.692, 6.018], [-6.018, 6.986, 6.018], [0.0, 5.692, 6.018], [2.006, 6.986, 6.018], [-4.01, 4.364, 7.996], [0.01, 4.406, 8.025], [-4.017, 10.09, 8.036], [-6.02, 8.537, 8.029], [-1.985, 2.843, 8.025], [-2.021, 8.536, 8.011], [-6.017, 6.943, 10.006], [-4.046, 5.645, 9.986], [0.029, 5.696, 10.037], [-4.026, 11.374, 10.057], [-2.022, 6.916, 9.973], [2.019, 7.002, 10.04], [-5.997, 8.335, 12.106], [0.14, 4.433, 12.029], [-1.873, 2.869, 12.038], [-3.972, 4.372, 12.002], [-4.066, 10.134, 12.092], [-2.168, 8.469, 11.918], [-4.195, 5.962, 13.829], [0.291, 5.406, 14.206], [-2.991, 10.799, 14.3], [-1.782, 6.805, 14.222], [2.439, 4.184, 14.602], [-4.943, 3.475, 14.2], [1.228, 7.701, 14.46], [-6.075, 7.389, 14.649], [-0.231, 2.944, 14.629], [-3.273, 6.373, 16.269], [-4.227, 10.408, 16.615], [-2.343, 8.73, 16.272], [-1.051, 5.109, 16.426], [1.479, 5.955, 16.571], [0.537, 1.39, 16.81], [-3.838, 3.944, 16.422], [-1.679, 2.653, 16.682], [-5.059, 8.02, 16.909], [-3.199, 10.849, 18.955], [-0.483, 3.081, 18.854], [-2.016, 6.858, 18.588], [2.328, 4.273, 18.721], [0.855, 7.916, 18.676], [-4.442, 5.914, 18.58], [0.105, 5.514, 18.684], [-1.276, 9.27, 18.516], [-6.321, 7.544, 19.139], [1.314, 5.906, 20.919], [-4.017, 3.974, 20.785], [-5.324, 7.86, 21.418], [-1.184, 5.051, 20.877], [-2.529, 8.794, 20.713], [0.226, 1.213, 21.129], [-3.327, 6.411, 20.845], [-4.602, 10.219, 21.038], [-1.907, 2.602, 20.855]]}}], "notes_on_the_results": {"notes": ["the search could add or remove atoms at the chemical potentials given, as if from a reservoir, and the interface energy includes what that gained; had the two crystals been their only source, with pure elements left over or the alloy's proportions shifted, the same cells would give 0.91 J/m², or less if those elements reacted in turn"]}, "run_times": ["structure search with the learned potential PET-MAD, 3 runs (88 to 132 atoms): 619 to 691 s each on 16 vCPUs (AMD EPYC).", "r²SCAN relaxation in our DFT code, 3 runs (88 to 132 atoms): 47 to 183 s each on 16 vCPUs (AMD EPYC, Intel Xeon).", "r²SCAN single point in our DFT code (88 atoms): 116 s on 16 vCPUs (AMD EPYC).", "r²SCAN single point in our DFT code, 2 runs (132 atoms): 181 to 254 s each on 16 vCPUs (Intel Xeon)."]}